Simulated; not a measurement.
{"formula": "K2SrMgBi2", "space_group": "Pmc2_1", "property": "electric field gradients and quadrupole couplings", "method": {"name": "r²SCAN+rVV10", "program": "dft", "known_error": "In our tests on 74 crystals, 83 quadrupole couplings of various elements lay typically 10% from the measured ones, and within 25% four times in five, though small ones can be far off."}, "notes": ["The gradients are for atoms at rest. Vzz is the tensor's principal value of largest size. A coupling is the size of eQVzz/h, for the isotope's tabulated quadrupole moment Q (Stone, IAEA, INDC(NDS)-0833, 2021, and for Bi arXiv:2503.19488). A site's number counts its element's sites in the structure's order. The gradients are calculated with harder PAW data than usual, which can change the gradients at elements other than Bi by about a tenth.", "Spin–orbit coupling is left out, which can move the gradients at and beside Bi. In our tests it moved some heavy elements' by next to nothing, and Bi's in Bi₂Se₃ by over half.", "The remaining notes are on the crystal's structure and ground state.", "The ground state's two gaps alone don't show whether spin–orbit coupling has inverted the bands.", "Without spin–orbit coupling, the gap in r²SCAN+rVV10 of a compound of Pb, Bi or Po can be far wider than the real one, as it is in PbTe and Bi₂Te₃.", "With spin–orbit coupling a gap in r²SCAN+rVV10 is usually too narrow, unless the bands are inverted, so it needn't be nearer the real one than the gap without."], "caution": "Some of these results are doubtful; see the notes after them.", "values": {"sites": {"K1": {"Vzz_1e21_V_per_m2": -1.57, "asymmetry": 0.56, "isotope": "39K", "quadrupole_coupling_size_MHz": 2.29, "highest_NQR_line_MHz": 1.2}, "K2": {"Vzz_1e21_V_per_m2": 1.46, "asymmetry": 0.4, "isotope": "39K", "quadrupole_coupling_size_MHz": 2.13, "highest_NQR_line_MHz": 1.09}, "Sr": {"Vzz_1e21_V_per_m2": 2.22, "asymmetry": 0.02, "isotope": "87Sr", "quadrupole_coupling_size_MHz": 16.4, "highest_NQR_line_MHz": 2.73}, "Mg": {"Vzz_1e21_V_per_m2": -0.72, "asymmetry": 0.78, "isotope": "25Mg", "quadrupole_coupling_size_MHz": 3.48, "highest_NQR_line_MHz": 0.954}, "Bi1": {"Vzz_1e21_V_per_m2": -23.3, "asymmetry": 0.65, "Vzz_axis": "at 88° to its shortest bond (to Mg)", "isotope": "209Bi", "quadrupole_coupling_size_MHz": 238, "highest_NQR_line_MHz": 38.2}, "Bi2": {"Vzz_1e21_V_per_m2": -26.7, "asymmetry": 0.92, "Vzz_axis": "along a", "isotope": "209Bi", "quadrupole_coupling_size_MHz": 272, "highest_NQR_line_MHz": 42.1}}}, "structure": {"cell": {"a": 5.075, "b": 9.964, "c": 8.317}, "sites": [["K", "2a", 0, 0.1603, 0], ["K", "2b", 0.5, 0.0769, 0.3111], ["Sr", "2a", 0, 0.4541, 0.337], ["Mg", "2b", 0.5, 0.3248, 0.6816], ["Bi", "2a", 0, 0.1865, 0.5889], ["Bi", "2b", 0.5, 0.3901, 0.0501]], "relaxed_in": "r²SCAN+rVV10", "starting_structure": "a calculated one, made by putting other elements into a structure from the Materials Project or the Crystallography Open Database and relaxing it with the learned potential PET-OMat"}, "ground_state": {"method": "r²SCAN+rVV10", "program": "dft", "energy_above_hull_meV_per_atom": 1, "magnetic_order": "none"}, "notes_on_the_results": {"notes": ["By Löwdin's projections, Bi1's p orbital along the axis of Vzz holds 1.60 electrons, and the two across it 1.52 each on average; Bi2's p orbital along the axis of Vzz holds 1.49 electrons, and the two across it 1.47 each on average. These counts move charge from anions to cations, so they compare only between sites with like neighbours, and to about 0.03 electron. In our tests an imbalance of under 0.2 electron followed the gradient poorly.", "Where the asymmetry is near 1, Vzz's sign and axis say little."]}, "run_times": {"this_property": ["r²SCAN+rVV10 single point with electric field gradients (12 atoms, 96 k-points, 800 eV cutoff): 2.4 min on 4 vCPUs (Intel Xeon).", "r²SCAN+rVV10 single point (12 atoms, 96 k-points): 82 s on 4 vCPUs (Intel Xeon).", "Together these used 15 vCPU-minutes."]}}